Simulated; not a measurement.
{"material": "Be(0001) on MoSi₂(110) (molybdenum disilicide structure)", "family": "metal films on silicides and a germanide", "design": {"metal": "Be(0001)", "substrate": "MoSi2(110)"}, "interface": "Be(0001) on MoSi₂(110) (molybdenum disilicide structure)", "metal_structure": "hcp", "model": "A clean film on a clean face, at 0 K. It is strained to a common cell with at least six of its atoms to a layer, and never to a smaller one or a multiple of that, even where the two lattices match, so it usually meets the face at many different sites. The work of adhesion is the work to part them, or twice the metal's surface energy if that is less. The contact angle follows from it by the Young–Dupré equation.", "method": "r²SCAN+rVV10 with PAW at 450 eV, in the DFT code. The learned potential PET-MAD searched for the face's reconstruction and the film's placing, and DFT relaxed the lowest that it found, with the ceramic's lower half held and the film's outer layers rigid. There is no dipole correction. The metal's surface energy is for the film's own strain, by r²SCAN+rVV10, with its own PAW datasets and a smooth cutoff centred on 300 eV. The crystal was strained in the plane as the film is, and its planes' spacing was relaxed. A slab of eight such planes, with one cell in the plane and so no room to reconstruct, was relaxed, and counted from that crystal. With no strain that method gives 2.01 J/m², against 1.99 at 450 eV in the DFT code. Each material's crystal, the ceramic's surface energy and an insulator's band edges were calculated once beforehand, and aren't among this design's timed runs. The crystals and edges are from the DFT code, and a surface energy whose method isn't given above is from the DFT code.", "check_against_measurements": {"summary": "No measurement of wetting was found for these crystals, so the values are unchecked. On insulating oxides and halides, the same method's changes were 0.73 J/m² off, against 0.84 for predicting none.", "properties": {}}, "caution": "Some of these results are doubtful; see the notes after them.", "work_of_adhesion_J_per_m2": 2.88, "work_to_part_J_per_m2": 2.88, "work_to_part_before_sides_relax_J_per_m2": 3.28, "work_to_part_by_PET_MAD_J_per_m2": 2.31, "given_back_as_sides_relax_J_per_m2": {"film": 0.25, "ceramic": 0.15}, "contact_angle_degrees": 56, "metal_surface_energy_J_per_m2": 1.85, "ceramic_surface_energy_mean_of_both_faces_J_per_m2": 2.56, "first_layer_above_highest_ceramic_atom_angstrom": 2.01, "first_layer_to_nearest_ceramic_atom": {"Be–Mo": {"least_angstrom": 2.35, "mean_angstrom": 2.68, "film_atoms": 13, "film_atoms_near_the_least": 7, "near_means_within_angstrom": 0.35}, "Be–Si": {"least_angstrom": 2.27, "mean_angstrom": 2.47, "film_atoms": 13, "film_atoms_near_the_least": 11, "near_means_within_angstrom": 0.35}}, "in_the_top_angstrom_of_a_cell_of_the_bare_face": "2 Si and 1 Mo", "area_angstrom2": 53.0, "film_principal_strains": [-0.0391, -0.0414], "angle_as_laid_between_film_shortest_in_plane_bond_and_face_shortest_repeat_degrees": 16.1, "k_mesh": [4, 4, 1], "crystals": ["MoSi₂ is indexed in I4/mmm, with a = 3.197 Å, c = 7.811 Å, as DFT relaxed it. It started from the Crystallography Open Database's entry 1010282, which PET-MAD relaxed first."], "structure_relaxed_by_PET_MAD": {"cell_angstrom": [[6.761, 3.913, 0.0], [-6.777, 3.913, 0.0], [0.0, 0.0, 25.324]], "elements": ["Mo", "Mo", "Mo", "Si", "Si", "Si", "Si", "Si", "Si", "Mo", "Mo", "Mo", "Si", "Si", "Si", "Si", "Si", "Si", "Mo", "Mo", "Mo", "Si", "Si", "Si", "Si", "Si", "Si", "Mo", "Mo", "Mo", "Si", "Si", "Si", "Si", "Si", "Si", "Be", "Be", "Be", "Be", "Be", "Be", "Be", "Be", "Be", "Be", "Be", "Be", "Be", "Be", "Be", "Be", "Be", "Be", "Be", "Be", "Be", "Be", "Be", "Be", "Be", "Be", "Be", "Be", "Be", "Be", "Be", "Be", "Be", "Be", "Be", "Be", "Be", "Be", "Be", "Be", "Be", "Be", "Be", "Be", "Be", "Be", "Be", "Be", "Be", "Be", "Be", "Be"], "positions_angstrom": [[1.118, 5.869, 5.577], [-3.395, 5.869, 5.577], [-1.13, 1.956, 5.577], [-3.375, 3.269, 5.5], [-1.127, 7.182, 5.5], [1.137, 3.269, 5.5], [-1.153, 4.557, 5.5], [1.112, 0.644, 5.5], [3.36, 4.557, 5.5], [-2.264, 3.913, 7.746], [0.0, 0.0, 7.746], [2.248, 3.913, 7.746], [0.002, 5.224, 7.746], [2.266, 1.312, 7.746], [-2.246, 1.312, 7.746], [2.23, 6.514, 7.746], [4.494, 2.601, 7.746], [-0.018, 2.601, 7.746], [1.118, 5.863, 10.035], [3.382, 1.948, 10.034], [-1.14, 1.972, 10.053], [-3.383, 3.269, 10.026], [5.648, 3.274, 9.964], [1.14, 3.271, 9.988], [-1.159, 4.553, 9.998], [1.122, 0.652, 9.988], [3.373, 4.568, 10.011], [-2.293, 3.928, 12.355], [-0.036, 7.813, 12.188], [2.277, 3.919, 12.24], [0.027, 5.186, 12.182], [-4.563, 5.25, 12.245], [-2.267, 1.303, 12.32], [2.205, 6.535, 12.301], [4.544, 2.663, 12.158], [0.004, 2.569, 12.221], [-4.31, 4.967, 14.569], [-2.253, 4.421, 14.652], [-2.909, 6.533, 14.364], [0.347, 1.595, 14.349], [-0.19, 3.811, 14.18], [-0.81, 5.957, 14.175], [5.496, 4.115, 14.378], [1.864, 3.162, 14.512], [1.405, 5.318, 14.264], [0.875, 7.402, 14.44], [3.437, 4.712, 14.424], [-3.746, 2.941, 14.46], [-1.736, 2.324, 14.375], [-3.495, 4.093, 16.3], [-1.416, 3.497, 16.283], [-1.926, 5.631, 16.255], [-5.588, 4.698, 16.244], [0.648, 2.887, 16.198], [0.124, 5.0, 16.099], [-0.369, 7.114, 16.237], [2.768, 2.298, 16.241], [2.217, 4.393, 16.251], [1.701, 6.495, 16.204], [4.314, 3.804, 16.212], [3.792, 5.904, 16.219], [-0.893, 1.38, 16.202], [-4.366, 5.0, 18.039], [-2.282, 4.398, 18.039], [-2.808, 6.504, 18.039], [0.327, 1.689, 18.039], [-0.198, 3.796, 18.039], [-0.724, 5.903, 18.039], [5.528, 4.097, 18.039], [1.886, 3.194, 18.039], [1.36, 5.301, 18.039], [0.835, 7.408, 18.039], [3.444, 4.699, 18.039], [-3.841, 2.893, 18.039], [-1.757, 2.291, 18.039], [-3.497, 4.097, 19.824], [-1.413, 3.495, 19.824], [-1.938, 5.602, 19.824], [-5.581, 4.699, 19.824], [0.671, 2.893, 19.824], [0.146, 5.0, 19.824], [-0.379, 7.106, 19.824], [2.755, 2.291, 19.824], [2.23, 4.398, 19.824], [1.705, 6.504, 19.824], [4.314, 3.796, 19.824], [3.789, 5.903, 19.824], [-0.888, 1.388, 19.824]]}, "structure_relaxed_by_DFT": {"cell_angstrom": [[6.761, 3.913, 0.0], [-6.777, 3.913, 0.0], [0.0, 0.0, 25.324]], "elements": ["Mo", "Mo", "Mo", "Si", "Si", "Si", "Si", "Si", "Si", "Mo", "Mo", "Mo", "Si", "Si", "Si", "Si", "Si", "Si", "Mo", "Mo", "Mo", "Si", "Si", "Si", "Si", "Si", "Si", "Mo", "Mo", "Mo", "Si", "Si", "Si", "Si", "Si", "Si", "Be", "Be", "Be", "Be", "Be", "Be", "Be", "Be", "Be", "Be", "Be", "Be", "Be", "Be", "Be", "Be", "Be", "Be", "Be", "Be", "Be", "Be", "Be", "Be", "Be", "Be", "Be", "Be", "Be", "Be", "Be", "Be", "Be", "Be", "Be", "Be", "Be", "Be", "Be", "Be", "Be", "Be", "Be", "Be", "Be", "Be", "Be", "Be", "Be", "Be", "Be", "Be"], "positions_angstrom": [[1.118, 5.869, 5.577], [-3.395, 5.869, 5.577], [-1.13, 1.956, 5.577], [-3.375, 3.269, 5.5], [-1.127, 7.182, 5.5], [1.137, 3.269, 5.5], [-1.153, 4.557, 5.5], [1.112, 0.644, 5.5], [3.36, 4.557, 5.5], [-2.264, 3.913, 7.746], [0.0, 0.0, 7.746], [2.248, 3.913, 7.746], [0.002, 5.224, 7.746], [2.266, 1.312, 7.746], [-2.246, 1.312, 7.746], [2.23, 6.514, 7.746], [4.494, 2.601, 7.746], [-0.018, 2.601, 7.746], [1.12, 5.875, 10.003], [3.392, 1.949, 10.018], [-1.133, 1.979, 10.024], [-3.375, 3.273, 10.033], [5.648, 3.276, 9.97], [1.143, 3.273, 9.984], [-1.161, 4.556, 9.994], [1.13, 0.653, 9.998], [3.374, 4.577, 9.999], [-2.273, 3.936, 12.363], [-0.028, 7.825, 12.169], [2.287, 3.935, 12.192], [0.042, 5.173, 12.152], [-4.556, 5.268, 12.308], [-2.275, 1.301, 12.341], [2.205, 6.56, 12.335], [4.554, 2.693, 12.174], [0.029, 2.568, 12.227], [-4.344, 4.957, 14.583], [-2.272, 4.412, 14.662], [-2.935, 6.494, 14.342], [0.338, 1.567, 14.339], [-0.218, 3.791, 14.166], [-0.837, 5.95, 14.091], [5.474, 4.088, 14.333], [1.834, 3.127, 14.454], [1.416, 5.306, 14.236], [0.885, 7.374, 14.406], [3.418, 4.681, 14.412], [-3.751, 2.936, 14.461], [-1.759, 2.29, 14.372], [-3.504, 4.095, 16.312], [-1.432, 3.482, 16.293], [-1.932, 5.626, 16.28], [-5.608, 4.678, 16.26], [0.637, 2.861, 16.188], [0.106, 4.996, 16.08], [-0.376, 7.108, 16.238], [2.76, 2.292, 16.239], [2.206, 4.373, 16.24], [1.684, 6.49, 16.216], [4.31, 3.792, 16.213], [3.772, 5.889, 16.226], [-0.903, 1.358, 16.2], [-4.376, 4.989, 18.061], [-2.292, 4.387, 18.061], [-2.817, 6.494, 18.061], [0.317, 1.678, 18.061], [-0.208, 3.785, 18.061], [-0.733, 5.892, 18.061], [5.519, 4.086, 18.061], [1.876, 3.183, 18.061], [1.351, 5.29, 18.061], [0.826, 7.397, 18.061], [3.435, 4.688, 18.061], [-3.851, 2.882, 18.061], [-1.767, 2.28, 18.061], [-3.506, 4.086, 19.846], [-1.422, 3.484, 19.846], [-1.947, 5.591, 19.846], [-5.59, 4.688, 19.846], [0.662, 2.882, 19.846], [0.137, 4.989, 19.846], [-0.388, 7.096, 19.846], [2.746, 2.28, 19.846], [2.221, 4.387, 19.846], [1.696, 6.494, 19.846], [4.305, 3.785, 19.846], [3.78, 5.892, 19.846], [-0.897, 1.377, 19.846]]}, "notes_on_the_results": {"warnings": ["To fit the cell, the film's area is reduced by over 5%. The metal's surface energy is that strained film's. The comparison with measurements used unstrained ones, so it doesn't test this one.", "The work to part, the contact angle and any cap on the work of adhesion are the strained film's too. A thick film or a drop would shed the strain, and its values would need a less strained cell."]}, "run_times": ["search of a film's placings with PET-MAD (88 atoms): 96 s on 16 vCPUs (AMD EPYC).", "r²SCAN+rVV10 relaxation of a slab, 5 runs (36 to 88 atoms): 55 to 207 s each on 16 vCPUs (AMD EPYC, Intel Xeon).", "r²SCAN+rVV10 relaxation of a metal's crystal and slab, 2 runs (2 to 8 atoms): 8 to 10 s each on 16 vCPUs (AMD EPYC)."]}